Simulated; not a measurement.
{"formula": "CaAlTaO5", "space_group": "C2/c", "property": "quasiparticle band gap", "method": {"name": "G₀W₀ from r²SCAN, without phonons or spin–orbit coupling, but for the values that name the coupling", "program": "dft", "known_error": "In our tests on 47 oxides of early transition metals, G₀W₀ from r²SCAN was nearly always too wide: by 0.3 eV on average against ten band gaps, and by 1.2 against 37 edges of absorption. With Ti, V or Cr that is probably partly because our basis is incomplete."}, "notes": ["For the gap with spin–orbit coupling, each band edge is moved as the coupling moves it in r²SCAN.", "Excitons absorb light below this gap: by some tens of meV in a covalent semiconductor, by up to several tenths of an eV in an oxide, and by 1 to 4 eV where molecular ions or separate groups, such as NO₂⁻ or VO₄³⁻, hold them.", "The DFT code gives the quasiparticle levels, and our own scripts extrapolate them in plane waves and k-points and interpolate them onto a denser mesh of k-points.", "Coordinates of k are in the reciprocal axes of the conventional cell."], "structure": {"cell": {"a": 6.719, "b": 8.939, "c": 7.368, "beta": 114.4}, "sites": [["Ca", "4e", 0, 0.3325, 0.25], ["Al", "4e", 0, 0.6835, 0.25], ["Ta", "4a", 0, 0, 0], ["O", "4e", 0, 0.0744, 0.25], ["O", "8f", 0.1037, 0.2038, 0.6128], ["O", "8f", 0.1913, 0.4419, 0.9127]], "relaxed_in": "r²SCAN", "starting_structure": "a calculated one from the Materials Project"}, "values": {"band_gap_eV": 6.38, "gap_type": "indirect", "valence_top_at": "near k = (0.33, 0.08, −0.22)", "conduction_bottom_at": "Γ", "least_direct_gap_eV": 6.48, "least_direct_gap_at": "Γ", "numerical_error_eV": 0.08, "quasiparticle_weight_at_valence_top": 0.77, "quasiparticle_weight_at_conduction_bottom": 0.82, "gap_between_the_same_states_in_r²SCAN_eV": 4.49, "gap_between_the_same_states_with_bare_exchange_eV": 14.8, "band_gap_with_spin_orbit_eV": 6.33, "least_direct_gap_with_spin_orbit_eV": 6.43}, "ground_state": {"method": "r²SCAN", "program": "dft", "energy_above_hull_meV_per_atom": 7, "band_gap_eV": 4.49, "band_gap_with_spin_orbit_eV": 4.44, "magnetic_order": "none"}, "notes_on_the_results": {"notes": ["On 27 k-points, with the screening and the empty bands cut off at 100 eV, G₀W₀'s gap is an unconverged 6.07 eV. Extrapolating the mesh, from 18 and 27 points, changes that by −0.02 eV. Extrapolating the basis, by runs with harder PAW files and cutoffs of up to 260 eV on a coarser mesh, and by a remainder that is fitted to higher cutoffs in small cells, changes it by +0.33 eV. An edge lies between the mesh's points, where the correction is interpolated. The numerical error is about ±0.08 eV, mostly from the basis."]}, "run_times": {"this_property": ["G₀W₀@r²SCAN quasiparticle energies with their ground state, 4 runs (16 atoms): from 11 s (4 k-points, 514 bands, 100 eV screening cutoff) to 27 s (4 k-points, 1,048 bands, 165 eV screening cutoff) on 4 vCPUs (AMD EPYC), summing to 82 s.", "G₀W₀@r²SCAN quasiparticle energies with their ground state, 2 runs (16 atoms): 16 s (3×3×3 k-mesh, 514 bands, 100 eV screening cutoff) and 42 s (4 k-points, 1,996 bands, 260 eV screening cutoff) on 16 vCPUs (AMD EPYC).", "r²SCAN single point with band energies, 2 runs (16 atoms, 48 k-points): 6 s (bands at 2 k-points) and 7 s (bands at 12 k-points) on 4 vCPUs (AMD EPYC).", "r²SCAN+SOC single point with band energies (16 atoms, 48 k-points, with a search for the band edges over many further k-points): 12 s on 16 vCPUs (AMD EPYC).", "Together these used 25 vCPU-minutes."]}}